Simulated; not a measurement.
{"material": "P4₂/n Ag₄SiO₄(101) on P6₃mc MgTe(10-10)", "family": "junctions of semiconductors and insulators", "design": {"substrate": "MgTe", "film": "Ag4SiO4", "fit": 1}, "method": "One abrupt interface between two stoichiometric slabs in vacuum, at 0 K, with the film strained to the substrate. Indices are on the axes of each space group's standard setting. Each crystal was relaxed beforehand in r²SCAN+rVV10 in VASP. The learned potential PET-MAD ranked its faces and endings, and with D3 chose the arrangement, and but for magnetic metals and some other magnets set the film's thinning and inner displacements and each slab's far face, which DFT holds as they are. r²SCAN+rVV10 in our DFT code (PAW, 480 eV, dipole correction) relaxed up to 6 Å on each side of the interface, and the same atoms of each slab alone, for up to three pairs of endings. The values are those of the pair with the highest work of separation less the cost of its two cuts, which is the potential's less what the bare slabs gain in DFT. Band edges are those of the unstrained bulk crystals in HSE06, plus any spin–orbit shift from r²SCAN in VASP, lined up by the atoms' potentials in each slab's middle, and followed to the interface along any field there.", "check_against_measurements": {"summary": "The valence offsets were compared with published measurements on 103 pairs, whatever face was measured, and the conduction offsets on 40, many of them derived from measured gaps. They were 0.91 and 0.93 eV off (root mean square). Half of the valence offsets were within 0.38 eV, but 19 missed by over 1 eV, and the worst by 3.9 eV. Sorted afterwards, those with a face that is said to be made neutral by a partly filled plane, or with a warning of a field, did no better than predicting no change, and those with a gap of over 6 eV were about 1.2 eV off. The work and the dipole are unchecked. About a fifth of the library was added after this comparison: most of its magnets, ordered alloys and semimetals, every crystal of over 24 atoms, and those with Pr, Nd or a noble gas.", "properties": {"valence offset": {"bar": "missed, with a mean error in a change of 0.92 eV, against a bar of 0.35 and 1.76 for predicting no change", "least_change_taken_as_resolved": "0.95 eV"}, "conduction offset": {"bar": "missed, with a mean error in a change of 0.70 eV, against a bar of 0.35 and 1.42 for predicting no change", "least_change_taken_as_resolved": "0.95 eV"}}}, "warnings": ["Nothing tests how far the two crystals would react in time, or whether this interface could be grown. Other faces, endings or oxygen contents can give very different values."], "caution": "Some of these results are doubtful; see the notes after them.", "substrate": {"formula": "MgTe", "space_group": "P6_3mc", "lattice_lengths_A": [4.554, 4.554, 7.436], "face": "(10-10)", "cells_in_the_ending": 1, "outer_planes_before_relaxing": "MgTe, MgTe at 1.3 Å", "on_the_relaxed_bare_face": "each element's outermost atom lies at a depth of 0.0 Å for Te and 0.9 Å for Mg", "hse06_gap_eV": 3.11, "r2scan_rvv10_gap_without_spin_orbit_coupling_eV": 3.15, "spin_orbit_coupling_included": true, "bare_ionisation_energy_eV": 6.28, "bare_electron_affinity_eV": 3.17}, "film": {"formula": "Ag4SiO4", "space_group": "P4_2/n", "lattice_lengths_A": [7.396, 7.396, 4.676], "face": "(101)", "cells_in_the_ending": 1, "outer_planes_before_relaxing": "Ag, AgO at 0.8 Å, AgO at 1.3 Å, AgO at 1.7 Å", "on_the_relaxed_bare_face": "each element's outermost atom lies at a depth of 0.0 Å for O, 0.2 Å for Ag and 1.4 Å for Si", "note": "The lattice lengths are the unstrained crystal's, and the bare levels the strained film's.", "hse06_gap_eV": 1.8, "r2scan_rvv10_gap_without_spin_orbit_coupling_eV": 0.93, "spin_orbit_coupling_included": true, "bare_ionisation_energy_eV": 6.07, "bare_electron_affinity_eV": 4.27}, "fit": "1 cell of Ag₄SiO₄(101) on 2 of MgTe(10-10), with [010] along [0001], in 67.7 Å² and 148 atoms; the film is strained by +4.1% and +0.5% in the plane and −2.9% along its normal", "values": {"valence_offset_eV": -0.16, "conduction_offset_eV": -1.48, "work_of_separation_J_per_m2": 1.3, "shortest_distance_across_A": 1.92, "interface_dipole_eV": -0.37, "alignment": "staggered (type II), with the lower conduction edge in Ag₄SiO₄ and the higher valence edge in MgTe"}, "standard_errors": {"valence_offset_eV": 0.01, "conduction_offset_eV": 0.01, "interface_dipole_eV": 0.01}, "definitions": {"valence_offset_eV": "The film's valence edge less the substrate's.", "conduction_offset_eV": "The film's conduction edge less the substrate's.", "work_of_separation_J_per_m2": "The energy to part the interface into two relaxed slabs, with the film still strained.", "shortest_distance_across_A": "The shortest distance between an atom of the substrate and one of the film.", "interface_dipole_eV": "How far joining raises the film's levels against the substrate's, from where a common vacuum level puts them.", "standard_errors": "Rough allowances for tied endings, a field in a slab, charge in r²SCAN's bands or a semimetal's gap on the k-mesh. They aren't statistical, and leave out the method's own error."}, "search": ["the learned potential PET-MAD, with D3's dispersion, relaxed 32 placings of 2 pairs of endings, and has a work of separation of 1.26 J/m² for this one", "MgTe ends, before relaxing and in one cell of its face, in MgTe, MgTe at 1.3 Å", "Ag₄SiO₄ ends, before relaxing and in one cell of its face, in Ag, AgO at 0.8 Å, AgO at 1.3 Å, AgO at 1.7 Å"], "other_endings": ["in the same DFT with Ag₄SiO₄ ending in AgO, Ag at 0.3 Å, AgO at 0.8 Å, AgO at 1.2 Å, which ranks 0.00 J/m² behind: valence offset −0.17 eV, conduction offset −1.49 eV, dipole −0.39 eV and work of separation 1.30 J/m², with a bare ionisation energy of 6.07 eV for Ag₄SiO₄ and O–Mg nearest across (its joined cell's furthest atom, of Ag, moved 0.58 Å; less sure, for a rearranged bare slab)", "another pair of endings ties with the first, in this ranking or in the potential's alone, so its values could have come first"], "bonding": "shortest distance across 1.92 Å (O–Mg, the film's atom first); contacts within 1.17 times their covalent radii and 0.7 Å of both atoms' shortest: O–Mg 3.0 per nm² at 1.92–1.98 Å, Ag–Te 5.9 per nm² at 2.73–3.21 Å, Ag–Mg 1.5 per nm² at 3.18 Å", "structure": {"cell_A": [[0.0, 7.436, 0.0], [-9.109, 0.0, 0.0], [0.0, 0.0, 56.0]], "symbols": "Mg Te Mg Te Mg Te Mg Te Mg Te Mg Te Mg Te Mg Te Mg Te Mg Te Mg Te Mg Te Mg Te Mg Te Mg Te Mg Te Mg Te Mg Te Mg Te Mg Te Ag O Ag O Ag Ag O O Si Si O O Ag Ag O Ag O Ag Ag O Ag O Ag Ag O O Si Si O O Ag Ag O Ag O Ag Ag O Ag O Ag Ag O O Si Si O O Ag Ag O Ag O Ag Ag O Ag O Ag Ag O O Si Si O O Ag Ag O Ag O Ag Ag O Ag O Ag Ag O O Si Si O O Ag Ag O Ag O Ag Ag O Ag O Ag Ag O O Si Si O O Ag Ag O Ag O Ag", "substrate_atoms": 40, "positions_from_the_learned_potential_A": [[-9.11, 6.94, 8.37], [-0.0, 4.42, 7.51], [-2.28, 3.75, 8.94], [-2.27, 0.88, 9.07], [-2.28, 7.42, 11.73], [-2.28, 4.64, 11.64], [-4.55, 3.74, 12.99], [-4.55, 0.95, 12.99], [-0.0, 0.02, 15.62], [-0.0, 4.66, 15.62], [-2.28, 3.74, 16.93], [-2.28, 0.95, 16.93], [-2.28, 0.02, 19.56], [-2.28, 4.66, 19.56], [-4.56, 3.73, 20.89], [-4.56, 0.95, 20.87], [-9.1, 0.06, 23.36], [-0.16, 4.71, 23.54], [-2.38, 3.45, 24.81], [-2.2, 0.72, 24.74], [-4.55, 6.94, 8.37], [-4.56, 4.42, 7.51], [-6.83, 3.75, 8.94], [-6.83, 0.88, 9.07], [-6.83, 7.42, 11.73], [-6.83, 4.64, 11.64], [-9.11, 3.74, 12.99], [-9.11, 0.95, 12.99], [-4.55, 0.02, 15.62], [-4.55, 4.66, 15.62], [-6.83, 3.74, 16.93], [-6.83, 0.95, 16.93], [-6.83, 0.02, 19.56], [-6.83, 4.66, 19.56], [-9.11, 3.78, 20.93], [-9.1, 1.0, 20.76], [-4.53, 0.05, 23.52], [-4.56, 4.7, 23.49], [-6.94, 4.18, 24.89], [-6.84, 1.35, 24.58], [-4.4, 1.03, 48.13], [-8.4, 3.21, 48.49], [-1.13, 4.02, 48.26], [-3.04, 4.79, 48.03], [-0.07, 6.66, 47.46], [-4.69, 3.62, 47.48], [-2.38, 7.36, 47.67], [-6.22, 2.21, 47.2], [-7.84, 2.62, 47.11], [-3.22, 6.09, 47.04], [-4.8, 6.49, 46.98], [-8.64, 1.26, 46.62], [-6.64, 5.5, 46.41], [-2.13, 1.54, 46.27], [-7.9, 3.76, 45.91], [-0.63, 4.78, 45.53], [-2.61, 5.67, 45.56], [-5.53, 1.16, 45.42], [-8.19, 0.15, 44.86], [-1.96, 2.92, 44.66], [-3.94, 3.76, 44.49], [-5.74, 4.83, 44.15], [-2.4, 7.04, 43.98], [-7.16, 3.26, 43.65], [-4.99, 7.4, 43.74], [-8.91, 2.04, 43.29], [-1.37, 2.5, 43.18], [-5.87, 6.14, 43.18], [-7.44, 6.6, 43.07], [-2.28, 1.25, 42.65], [-0.04, 5.36, 42.69], [-4.85, 1.61, 42.38], [-1.46, 3.79, 42.18], [-3.26, 4.9, 41.83], [-5.28, 5.67, 41.72], [-8.07, 1.17, 41.53], [-1.75, 0.03, 41.0], [-4.55, 2.96, 40.8], [-6.58, 3.74, 40.7], [-8.39, 4.85, 40.35], [-5.0, 7.03, 40.14], [-0.7, 3.29, 39.84], [-7.56, 7.39, 39.88], [-2.4, 2.04, 39.45], [-3.97, 2.5, 39.34], [-8.47, 6.14, 39.34], [-0.93, 6.6, 39.23], [-4.88, 1.25, 38.81], [-2.64, 5.36, 38.85], [-7.45, 1.61, 38.55], [-4.06, 3.79, 38.34], [-5.86, 4.9, 37.99], [-7.88, 5.67, 37.88], [-1.57, 1.17, 37.69], [-4.35, 0.03, 37.16], [-7.16, 2.96, 36.96], [-0.08, 3.74, 36.86], [-1.88, 4.85, 36.51], [-7.6, 7.03, 36.3], [-3.3, 3.29, 36.0], [-1.05, 7.39, 36.04], [-5.0, 2.04, 35.61], [-6.57, 2.5, 35.5], [-1.97, 6.14, 35.5], [-3.53, 6.6, 35.39], [-7.48, 1.25, 34.97], [-5.24, 5.36, 35.01], [-0.94, 1.61, 34.71], [-6.66, 3.79, 34.5], [-8.46, 4.9, 34.15], [-1.37, 5.67, 34.04], [-4.17, 1.17, 33.85], [-6.95, 0.03, 33.32], [-0.65, 2.96, 33.12], [-2.68, 3.74, 33.02], [-4.48, 4.85, 32.67], [-1.09, 7.03, 32.46], [-5.9, 3.29, 32.16], [-3.65, 7.39, 32.2], [-7.6, 2.04, 31.77], [-0.06, 2.5, 31.67], [-4.57, 6.14, 31.66], [-6.13, 6.6, 31.55], [-0.97, 1.25, 31.12], [-7.87, 5.37, 31.19], [-3.53, 1.69, 30.91], [-0.19, 3.82, 30.69], [-1.97, 4.93, 30.39], [-3.97, 5.7, 30.2], [-6.84, 1.01, 29.99], [-0.47, 7.42, 29.48], [-3.22, 3.09, 29.3], [-5.28, 3.7, 29.27], [-7.16, 4.64, 28.9], [-3.79, 7.15, 28.69], [-8.57, 3.06, 28.45], [-6.29, 7.13, 28.36], [-1.2, 1.89, 27.97], [-2.72, 2.45, 27.87], [-7.21, 5.9, 27.84], [-8.76, 6.44, 27.73], [-3.81, 1.36, 27.39], [-1.34, 5.24, 27.4], [-6.11, 1.76, 27.21], [-2.71, 3.73, 26.75], [-4.57, 4.91, 26.74], [-6.69, 5.34, 26.39], [-8.88, 1.04, 26.36]], "relaxed_positions_A": [[-9.11, 6.94, 8.37], [-0.0, 4.42, 7.51], [-2.28, 3.75, 8.94], [-2.27, 0.88, 9.07], [-2.28, 7.42, 11.73], [-2.28, 4.64, 11.64], [-4.55, 3.74, 12.99], [-4.55, 0.95, 12.99], [0.0, 0.02, 15.62], [0.0, 4.66, 15.62], [-2.28, 3.74, 16.93], [-2.28, 0.95, 16.93], [-2.28, 0.02, 19.56], [-2.28, 4.66, 19.56], [-4.56, 3.74, 20.87], [-4.56, 0.95, 20.89], [-9.11, 0.05, 23.37], [-0.18, 4.7, 23.56], [-2.38, 3.44, 24.83], [-2.21, 0.7, 24.8], [-4.55, 6.94, 8.37], [-4.56, 4.42, 7.51], [-6.83, 3.75, 8.94], [-6.83, 0.88, 9.07], [-6.83, 7.42, 11.73], [-6.83, 4.64, 11.64], [-9.11, 3.74, 12.99], [-9.11, 0.95, 12.99], [-4.55, 0.02, 15.62], [-4.55, 4.66, 15.62], [-6.83, 3.74, 16.93], [-6.83, 0.95, 16.93], [-6.83, 0.02, 19.56], [-6.83, 4.66, 19.56], [-9.11, 3.78, 20.92], [-9.1, 0.99, 20.79], [-4.52, 0.04, 23.52], [-4.55, 4.7, 23.52], [-6.95, 4.2, 24.9], [-6.84, 1.35, 24.56], [-4.41, 1.02, 48.13], [-8.4, 3.21, 48.48], [-1.13, 4.02, 48.25], [-3.04, 4.79, 48.03], [-0.08, 6.66, 47.46], [-4.7, 3.62, 47.48], [-2.39, 7.36, 47.67], [-6.23, 2.21, 47.2], [-7.85, 2.61, 47.1], [-3.23, 6.09, 47.04], [-4.81, 6.49, 46.98], [-8.65, 1.26, 46.62], [-6.65, 5.5, 46.41], [-2.14, 1.54, 46.27], [-7.91, 3.76, 45.91], [-0.64, 4.78, 45.53], [-2.62, 5.67, 45.56], [-5.54, 1.16, 45.42], [-8.2, 0.15, 44.86], [-1.97, 2.92, 44.65], [-3.95, 3.76, 44.49], [-5.75, 4.82, 44.15], [-2.41, 7.04, 43.98], [-7.17, 3.26, 43.64], [-5.0, 7.4, 43.74], [-8.92, 2.04, 43.29], [-1.37, 2.5, 43.18], [-5.88, 6.13, 43.18], [-7.45, 6.6, 43.07], [-2.29, 1.25, 42.64], [-0.05, 5.35, 42.69], [-4.85, 1.61, 42.38], [-1.46, 3.79, 42.17], [-3.27, 4.9, 41.83], [-5.29, 5.67, 41.72], [-8.08, 1.17, 41.53], [-1.76, 0.03, 41.0], [-4.56, 2.96, 40.8], [-6.59, 3.74, 40.7], [-8.4, 4.85, 40.35], [-5.01, 7.02, 40.13], [-0.7, 3.29, 39.84], [-7.57, 7.39, 39.87], [-2.41, 2.04, 39.45], [-3.98, 2.5, 39.34], [-8.48, 6.13, 39.34], [-0.94, 6.6, 39.23], [-4.89, 1.25, 38.8], [-2.65, 5.35, 38.85], [-7.46, 1.61, 38.54], [-4.07, 3.79, 38.33], [-5.87, 4.9, 37.99], [-7.89, 5.67, 37.88], [-1.58, 1.17, 37.69], [-4.36, 0.03, 37.16], [-7.16, 2.96, 36.96], [-0.09, 3.74, 36.86], [-1.89, 4.85, 36.51], [-7.61, 7.02, 36.3], [-3.3, 3.29, 36.0], [-1.06, 7.39, 36.03], [-5.01, 2.04, 35.61], [-6.58, 2.5, 35.5], [-1.97, 6.13, 35.5], [-3.54, 6.6, 35.39], [-7.49, 1.25, 34.97], [-5.25, 5.35, 35.01], [-0.95, 1.61, 34.7], [-6.67, 3.79, 34.49], [-8.47, 4.9, 34.15], [-1.38, 5.67, 34.04], [-4.18, 1.17, 33.85], [-6.96, 0.03, 33.32], [-0.66, 2.96, 33.12], [-2.69, 3.74, 33.02], [-4.49, 4.85, 32.67], [-1.1, 7.02, 32.46], [-5.91, 3.29, 32.16], [-3.66, 7.39, 32.19], [-7.61, 2.04, 31.77], [-0.07, 2.5, 31.66], [-4.58, 6.13, 31.66], [-6.14, 6.6, 31.55], [-0.98, 1.25, 31.12], [-7.88, 5.39, 31.18], [-3.53, 1.68, 30.9], [-0.19, 3.82, 30.69], [-1.97, 4.94, 30.36], [-3.98, 5.69, 30.2], [-6.84, 1.02, 29.99], [-0.5, 7.42, 29.48], [-3.21, 3.1, 29.32], [-5.28, 3.7, 29.26], [-7.16, 4.65, 28.91], [-3.78, 7.11, 28.67], [-8.55, 3.06, 28.44], [-6.29, 7.14, 28.38], [-1.2, 1.88, 28.01], [-2.71, 2.45, 27.89], [-7.21, 5.91, 27.85], [-8.76, 6.45, 27.73], [-3.81, 1.36, 27.42], [-1.32, 5.24, 27.37], [-6.08, 1.73, 27.18], [-2.7, 3.72, 26.77], [-4.55, 4.93, 26.72], [-6.69, 5.35, 26.41], [-8.87, 1.08, 26.37]], "largest_force_eV_per_A": 0.069}, "notes_on_the_results": {"warnings": ["The joined cell has rearranged, moving an atom of Ag in Ag₄SiO₄ by 3.5 Å, and another search could end elsewhere.", "Alone, the slab of Ag₄SiO₄ has rearranged, moving an atom of Ag by 1.8 Å. Its bare levels are that slab's, and the work is measured against it.", "The calculated cell of Ag₄SiO₄ differs in shape from its measured one by over 5%, so the fit and the strains may not be the real crystal's."]}, "run_times": ["structure search with the learned potential PET-MAD and D3 (148 atoms): 371 s on 16 vCPUs (Intel Xeon).", "r²SCAN+rVV10 potentials and edges of a bulk crystal in our DFT code, 2 runs (4 to 18 atoms): 8 to 13 s each on 16 vCPUs (AMD EPYC).", "HSE06 band edges of a bulk crystal in our DFT code, 2 runs (4 to 18 atoms): 10 to 11 s each on 16 vCPUs (AMD EPYC).", "r²SCAN+rVV10 relaxation of a slab in our DFT code, 5 runs (40 to 148 atoms): 28 to 251 s each on 16 vCPUs (AMD EPYC).", "r²SCAN+rVV10 single point of a slab in our DFT code, 5 runs (40 to 148 atoms): 32 to 276 s each on 16 vCPUs (Intel Xeon)."]}